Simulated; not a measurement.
{"formula": "In4I3Br", "space_group": "P2/c", "property": "relaxed structure and formation energy", "method": {"name": "r²SCAN+rVV10", "program": "our DFT code"}, "notes": ["A learned potential took the relaxation's first steps, and DFT finished it. No distortion of lower symmetry was looked for, except any that an order of spins or orbitals brings, so the crystal may be unstable against one.", "The values with spin–orbit coupling rest on a further run, with no atom moved. All the others leave it out. In our tests on six compounds, our DFT code and VASP differed by 0.01 eV per atom on average in the coupling's effect on the formation energy.", "The hull is built from a list of measured and predicted phases of these elements, in the same method. Most of those were relaxed by a learned potential and then loosely by DFT, which in a few left the potential's cell as it was.", "A label such as In1 counts that element's sites, in the structure's order.", "The formation energy is relative to fcc In, solid I₂ and solid Br₂.", "The gap of a halide in r²SCAN+rVV10 is typically 25 to 35% too narrow, by our tests."], "caution": "Some of these results are doubtful; see the notes after them.", "values": {"formation_energy_eV_per_atom": -0.541, "energy_above_hull_meV_per_atom": 35, "cohesive_energy_eV_per_atom": 2.59, "band_gap_eV": 1.29, "gap_is_direct": false, "least_direct_gap_eV": 1.33, "density_g_per_cm3": 5.3, "volume_Å3_per_atom": 36.0, "magnetic_order": "none", "formation_energy_with_spin_orbit_eV_per_atom": -0.527, "band_gap_with_spin_orbit_eV": 1.24, "least_direct_gap_with_spin_orbit_eV": 1.29, "dimensions_of_bonding": 3, "is_polar": false, "nearest_neighbours_Å": {"In–Br": 3.01, "In–I": 3.22}, "neighbours": {"In1": "5 I at 3.22 to 3.51 Å and 1 In at 3.41 Å", "In2": "2 Br at 3.01 and 3.21 Å, 4 I at 3.37 to 3.78 Å and 2 In at 3.57 and 3.75 Å", "I1": "6 In (2 at 3.22, 2 at 3.33 and 2 at 3.78 Å)", "I2": "6 In (2 at 3.31, 2 at 3.49 and 2 at 3.59 Å)", "I3": "6 In (2 at 3.37, 2 at 3.44 and 2 at 3.51 Å)", "Br": "4 In (2 at 3.01 and 2 at 3.21 Å)"}, "lowest_mixture_of_other_formulas": [{"formula": "InI", "space_group": "Cmcm", "share_of_atoms": 0.75, "formation_energy_eV_per_atom": -0.522, "structure_is_from": "the Materials Project"}, {"formula": "InBr", "space_group": "Cmcm", "share_of_atoms": 0.25, "formation_energy_eV_per_atom": -0.741, "structure_is_from": "the Materials Project"}], "energy_above_that_mixture_meV_per_atom": 35}, "structure": {"cell": {"a": 8.106, "b": 10.66, "c": 7.392, "beta": 115.61}, "sites": [["In", "4g", 0.2836, 0.1463, 0.0608], ["In", "4g", 0.2331, 0.3629, 0.433], ["I", "2e", 0, 0.0503, 0.25], ["I", "2e", 0, 0.6442, 0.25], ["I", "2f", 0.5, 0.8581, 0.25], ["Br", "2f", 0.5, 0.4669, 0.25]], "relaxed_in": "r²SCAN+rVV10", "before_relaxation": {"source": "a calculated one from the Alexandria database", "space_group": "P2/c", "cell": {"a": 8.506, "b": 9.816, "c": 8.475, "beta": 109.5}, "sites": [["In", "4g", 0.2544, 0.131, 0.0081], ["In", "4g", 0.2625, 0.3819, 0.498], ["I", "2e", 0, 0.1255, 0.25], ["I", "2e", 0, 0.6257, 0.25], ["I", "2f", 0.5, 0.8737, 0.25], ["Br", "2f", 0.5, 0.3759, 0.25]]}}, "notes_on_the_results": {"notes": ["The crystal's relaxation moved far from the starting structure.", "Through its 5 I, In1 shares edges with 8 In, and corners with 9 In (In–I–In 58 to 178°). Through its 4 I and 2 Br, In2 shares edges with 9 In, and corners with 8 In (In–I/Br–In 63 to 178°).", "No moments survive from a start with parallel spins.", "The band gap is indirect, from a point near k = (0, 0.28, 0) to a point near k = (0.35, 0.26, −0.45). The least direct gap lies at a point near k = (0, 0.24, 0). Here k is in the reciprocal axes of the conventional cell."], "on_the_method": {"known_error": "On compounds with a large volume per atom in our tests, it missed measured formation enthalpies by 0.06 eV per atom and volumes by 1.7% on average. Its competing phases and elements may have used any of our builds. Put on one zero, their energies agreed within 0.13 meV per atom in nine of ten, but about one magnetic run in fifty ended in another state."}}, "run_times": {"relaxation_and_ground_state": ["The learned potential PET-MAD, first guess at the structure, which DFT may not use (16 atoms): 10 s on 4 vCPUs (Intel Xeon).", "Our DFT code, r²SCAN+rVV10 single point (16 atoms, 16 k-points, spin-polarised): 10 s on 16 vCPUs (Intel Xeon).", "Our DFT code, r²SCAN+rVV10 single point (16 atoms, 12 k-points): 15 s on 4 vCPUs (Intel Xeon).", "Our DFT code, r²SCAN+rVV10 relaxation, 3 runs (16 atoms): from 14 s (72 k-points, 4 steps) to 25 s (20 k-points, 6 steps) on 16 vCPUs, summing to 60 s.", "Our DFT code, r²SCAN+rVV10 single point with band energies, 3 runs (16 atoms, 20 k-points): from 8 s (bands at 39 k-points) to 23 s (bands at 70 k-points) on 16 vCPUs, summing to 52 s.", "Our DFT code, r²SCAN+rVV10+SOC single point with band energies (16 atoms, 12 k-points, bands at 16 k-points): 14 s on 16 vCPUs (AMD EPYC).", "Together these used 38 vCPU-minutes."]}}